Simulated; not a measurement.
{"formula": "Li2EuGeS4", "space_group": "I-42m", "property": "relaxed structure and ground state", "method": {"name": "r²SCAN+D3", "program": "dft", "in_general": "The crystal is relaxed with density functional theory in a plane-wave PAW code, using r²SCAN+D3, with spin. That is r²SCAN, a meta-GGA functional, with the D3(BJ) correction for dispersion forces. DFT starts from a learned potential's guess (PET-MAD or PET-OMat) where that lies near the starting structure, and from the starting structure too where the guess goes far. A few collinear magnetic orders are tried wherever a moment survives, and the relaxation keeps the starting symmetry unless such an order lowers it. All this is at 0 K, for perfectly ordered crystals, without zero-point energy, spin–orbit coupling or a Hubbard U. D3 adds an attraction between pairs of atoms, whose strength goes by their elements and their numbers of neighbours. It is used with Becke–Johnson damping and without its three-body term. D4 has one, but its pair terms differ too, since they depend on charges and have other fitted numbers. In the binding between layers, chains or molecules, that difference outweighed the triples in about half of 38 crystals that we compared. For some elements the pairs' strength can change abruptly with the number of neighbours, which put steps of up to 75 meV per atom in the energies of their measured crystals as we scaled the cells. Such steps turned up with Cr, Mn, Fe, Co, Ni, Ge, Mo, Tc, Ru, Pd, In, Sn, W, Re, Tl and Pb, though seldom with some of them.", "caveats": ["r²SCAN can make the volume of a compound of divalent Eu 5% too small. It also binds trivalent Eu too weakly, by about 0.6 eV for each Eu atom beyond its usual error, in our test against measurement."]}, "notes": ["r²SCAN can make the volume of a compound of divalent Eu 5% too small. It also binds trivalent Eu too weakly, by about 0.6 eV for each Eu atom beyond its usual error, in our test against measurement.", "The dispersion term of r²SCAN+D3 can change abruptly with an atom's number of neighbours. As we scaled measured crystals' cells, this put steps of up to 5 meV per atom in the energies of some with Ge. We didn't check this crystal or its elements' references for such a step. One could make its cell and energy wrong."], "values": {"volume_Å3_per_atom": 20.06, "density_g_per_cm3": 3.79, "formation_energy_eV_per_atom": -1.445, "band_gap_eV": 0.33, "least_direct_gap_eV": 0.36, "magnetic_order": "antiferromagnetic", "net_spin_moment_μB_per_formula_unit": 0.0, "largest_atomic_spin_moment_μB": 6.86}, "structure": {"cell": {"a": 6.498, "c": 7.601}, "sites": [["Li", "4d", 0, 0.5, 0.25], ["Eu", "2a", 0, 0, 0], ["Ge", "2b", 0, 0, 0.5], ["S", "8i", 0.1985, 0.1985, 0.3352]], "relaxed_in": "r²SCAN+D3", "starting_structure": "a measured one from the Crystallography Open Database", "before_relaxation": {"space_group": "I-42m", "cell": {"a": 6.545, "c": 7.696}, "sites": [["Li", "4d", 0, 0.5, 0.25], ["Eu", "2a", 0, 0, 0], ["Ge", "2b", 0, 0, 0.5], ["S", "8i", 0.1964, 0.1964, 0.3364]]}}, "measured": ["Measured at an unlisted temperature: a = 6.545 Å and c = 7.696 Å (Aitken et al., Chemistry of Materials, 2001; COD 4000111). The relaxed volume is 2.6% smaller. In the measured cell, the relaxed fractional coordinates put every atom within 0.03 Å of its measured place."], "notes_on_the_results": {"notes": ["Relaxed Li₂EuGeS₄: space group I-42m, 8 atoms in the primitive cell, 20.06 Å³ per atom, 3.79 g/cm³", "Neighbours: Li has 4 S at 2.43 Å [LiS₄, with angles of 94 and 149°]. Eu has 8 S (4 at 3.04 and 4 at 3.13 Å) [EuS₈ triangular dodecahedron]. Ge has 4 S at 2.21 Å [GeS₄ tetrahedron]. S has 1 Ge at 2.21 Å, 2 Li at 2.43 Å and 2 Eu at 3.04 and 3.13 Å. The shortest Li–Eu distance is 3.76 Å, Li–Ge 3.76 Å, Li–Li 3.80 Å and Eu–Ge 3.80 Å.", "Formation energy: −1.445 eV per atom, from bcc Li (space group Im-3m), distorted bcc Eu (space group Cmme, antiferromagnetic in r²SCAN+D3), Ge (space group Fd-3m) and orthorhombic S₈ (space group Fddd).", "Magnetism: undecided, since the lowest states are too close to rank with confidence. One has a net moment of 7.0 μB per formula unit, and the results here are for another, which is antiferromagnetic, with no net moment. Spins are opposed in all of the Eu–Eu pairs at 5.96 Å and in none at 6.50 Å. The spins form alternating (001) layers, 3.8 Å apart. The pairs that S bridges at over 140° are Eu–S–Eu at 5.96 Å (150°), all opposed. The moments within atomic spheres, whose radii are about 0.4 of each atom's shortest bond and so grow with it, are Eu ±6.86 μB.", "This is the lowest state found from four collinear starts. On the structure relaxed from parallel spins, rougher runs with fewer k-points give the states these energies in meV per Eu, by the share of Eu–Eu pairs that are opposed: this order (all at 5.96 Å and none at 6.50 Å), −0.5; half at 5.96 Å and all at 6.50 Å, −0.5; half at 5.96 Å and half at 6.50 Å, −0.4; parallel, 0. With the full k-points, and relaxed only where that promised a gain, this state lies 0.5 meV per Eu below parallel spins. This order promised next to none, so its structure is the one to which the parallel start relaxed.", "Band gap (r²SCAN+D3): 0.33 eV, indirect. The least direct gap is 0.36 eV. That is in the zone of the magnetic cell, which is twice as large as the crystal's primitive cell and folds its bands. But r²SCAN puts europium's filled 4f states too high, so the real gap may be much wider."], "on_the_method": {"caveats": ["The least direct gap is 0.36 eV. That is in the zone of the magnetic cell, which is twice as large as the crystal's primitive cell and folds its bands. But r²SCAN puts europium's filled 4f states too high, so the real gap may be much wider."]}}, "run_times": {"this_calculation": ["The learned potential PET-OMat, first guess at the structure, which DFT may not use (8 atoms): 9 s on 4 vCPUs (Intel Xeon).", "r²SCAN+D3 single point, 8 runs (spin-polarised): from 6 s (8 atoms, 72 k-points, light settings) to 32 s (16 atoms, 48 k-points, light settings) on 4 vCPUs (AMD EPYC), summing to 2.5 min.", "r²SCAN+D3 single point (16 atoms, 64 k-points, spin-polarised, light settings): 11 s on 16 vCPUs (Intel Xeon).", "r²SCAN+D3 relaxation (8 atoms, 5×5×5 k-mesh, spin-polarised, 5 steps): 20 s on 4 vCPUs (AMD EPYC).", "r²SCAN+D3 single point with band energies, 2 runs (16 atoms, 128 k-points, spin-polarised): 18 s (bands at 61 k-points) and 18 s (bands at 14 k-points) on 16 vCPUs.", "s-dftd3, D3 dispersion energies at several volumes (8 atoms): 1 s on 4 vCPUs (Intel Xeon).", "Together these used 25 vCPU-minutes."]}}